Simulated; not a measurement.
{"formula": "C12H22N6O10", "space_group": "P-1", "property": "band gap", "method": {"name": "HSE06, without phonons or spin–orbit coupling, but for the values that name the coupling", "program": "dft", "known_error": "In our tests on crystals of molecules or rare-gas atoms, HSE06's gap was 2 to 4.6 eV narrower than our G₀W₀'s and 3.8 narrower than one measured band gap, though 0.3 above one edge of absorption."}, "notes": ["Coordinates of k are in the reciprocal axes of the conventional cell."], "values": {"band_gap_eV": 4.25, "gap_type": "indirect, but nearly direct", "valence_top_at": "zone-boundary point k = (0.5, −0.5, 0)", "conduction_bottom_at": "zone-boundary point k = (0, 0.5, 0)", "least_direct_gap_eV": 4.27, "least_direct_gap_at": "zone-boundary point k = (0, 0.5, 0)", "band_gap_with_spin_orbit_eV": 4.25}, "structure": {"cell": {"a": 6.081, "b": 7.124, "c": 10.116, "alpha": 97.91, "beta": 96.54, "gamma": 90.49}, "sites": [["C", "2i", 0.0352, 0.1141, 0.1306], ["C", "2i", 0.1932, 0.966, 0.9299], ["C", "2i", 0.2553, 0.6706, 0.4811], ["C", "2i", 0.3841, 0.2465, 0.6287], ["C", "2i", 0.427, 0.6737, 0.2929], ["C", "2i", 0.444, 0.7496, 0.5601], ["H", "2i", 0.02, 0.6005, 0.2159], ["H", "2i", 0.0201, 0.2548, 0.1866], ["H", "2i", 0.0826, 0.3257, 0.9188], ["H", "2i", 0.1082, 0.6406, 0.5268], ["H", "2i", 0.1459, 0.0965, 0.4051], ["H", "2i", 0.2379, 0.2105, 0.6728], ["H", "2i", 0.2841, 1.0068, 0.8507], ["H", "2i", 0.2805, 0.5819, 0.8797], ["H", "2i", 0.323, 0.1943, 0.0632], ["H", "2i", 0.419, 0.6462, 0.1843], ["H", "2i", 0.4497, 0.78, 0.6686], ["O", "2i", 0.0221, 0.0278, 0.3425], ["O", "2i", 0.0967, 0.4227, 0.8608], ["O", "2i", 0.1357, 0.9936, 0.2225], ["O", "2i", 0.3192, 0.8242, 0.9922], ["O", "2i", 0.3899, 0.6901, 0.8843], ["N", "2i", 0.1754, 0.1266, 0.0284], ["N", "2i", 0.2467, 0.632, 0.3478], ["N", "2i", 0.3759, 0.209, 0.4954]], "relaxed_in": "r²SCAN+rVV10", "starting_structure": "a measured one from the Crystallography Open Database"}, "ground_state": {"method": "r²SCAN+rVV10", "program": "dft", "energy_above_hull_meV_per_atom": 449, "band_gap_eV": 2.88, "magnetic_order": "none"}, "notes_on_the_results": {"notes": ["Spin–orbit coupling doesn't change the gap in r²SCAN on this structure, and so is taken not to change HSE06's.", "The remaining notes are on the crystal's structure and ground state.", "Its volume ends 6% smaller than in the measured structure from which it began. The calculation leaves out thermal and zero-point expansion."]}, "run_times": {"this_property": ["HSE06 single point with band energies (50 atoms, 24 k-points, bands at 4 k-points): 24 s on 32 vCPUs (Intel Xeon).", "r²SCAN single point, 2 runs (50 atoms): 6 s (24 k-points) and 38 s (96 k-points) on 16 vCPUs (Intel Xeon).", "r²SCAN single point with band energies, 2 runs (50 atoms, 24 k-points): 28 s (bands at 46 k-points) and 29 s (bands at 113 k-points) on 16 vCPUs (Intel Xeon).", "r²SCAN+SOC single point with band energies (50 atoms, 24 k-points, with a search for the band edges over many further k-points): 27 s on 16 vCPUs (Intel Xeon).", "Together these used 47 vCPU-minutes.", "Of these, the runs added for a study of the band edges with spin–orbit coupling (methods run: r²SCAN, r²SCAN+SOC) used 34 vCPU-minutes.", "A calculation may also rest on runs that weren't added for it."]}}